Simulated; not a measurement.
{"property": "formation energy and charge levels of a defect in a 2D semiconductor or insulator", "host": "monolayer HfS₂ (1T)", "formula": "HfS2", "defect": "the atoms of NH₃ on a site of S", "symbol": "NH₃_S", "series": ["Groups on a site of S, in monolayer HfS₂, with what is put in changing", "Monolayers with NH₃ on the site of an anion, with the host changing"], "method": "Plane-wave PAW DFT in our DFT code, on a free-standing monolayer that repeats only in its plane, with no symmetry and no vibrations. r²SCAN+rVV10 made 69 rough relaxations in a cell of 36 sites at one k-point, from different sites, remade bonds, random moves and net spins, and from the lowest neutral shapes among 120 relaxations in a learned potential. The search had no starts from the learned potential PET-MAD. In 3,051 other cases its starts gave a neutral form over 0.1 eV (4% of a typical gap) below the other first starts' in 1.0%, and such a form of another defect in 2.4%. That test covered only neutral states. r²SCAN+rVV10 relaxed the lowest few at each charge in the main cell of 108 sites at Γ, and HSE06, which has no dispersion here, relaxed the lowest few of those, and each charge's shape at the next. r²SCAN+rVV10 also tried HSE06's lowest. rev-vdW-DF2 relaxed only r²SCAN+rVV10's lowest, or failing that HSE06's. Each of these three functionals has its own lattice, which is held. Forces were brought under 0.025 eV/Å. The charges from −2 to +2 were tried. The screened hybrid is a single point on HSE06's structure. It is r²SCAN with a share of exact exchange that follows the sheet's calculated screening, from 10% at short range to 100% at long range. Spin–orbit coupling is only in the values that name it, which are single points with any moment along the normal. Each listed charge's lowest state in the main cell was tested by our DFT code's search for lower electronic states. A charged cell is corrected to a lone defect by our own form of the dielectric-slab correction (after Komsa and others, Phys. Rev. X 4, 031044), with r²SCAN+rVV10's static polarisabilities and the far atoms' potentials.", "lab_check_and_known_error": "This kind missed its lab check for levels, sites and ionisation energies, and passed it for the type of doping. The levels were measured by tunnelling in Mo and W dichalcogenides on substrates, while these sheets are free, and are themselves uncertain by 0.1 to 0.35 eV. With spin–orbit shifts added, HSE06's one-electron levels missed 21 measured depths by 0.30 eV on average (14% of the gap, against a mark of 10%), mostly by being shallower, and ordered 87% of clearly different pairs rightly. Its charge transition levels missed 12 by 0.29 eV (15%), the screened hybrid's by 0.27 (14%), and both ordered only 55% rightly. HSE06 had the measured type of doping in 24 of 26 cases, and the site, shape or spin in 10 of 14, some of them measured on thicker crystals, and two hosts' ionisation energies missed by 3% on average. Before doubtful measurements were set aside those were 25 of 29, 10 of 15 and, for three hosts, 6%. No formation energy was checked against a measurement. In r²SCAN+rVV10, and mostly in Mo and W dichalcogenides, a cell about twice as large moved formation energies and levels by 0.02 eV on average (under 1% of the mean energy or gap), though a shallow carrier's can move by 0.2. In that functional VASP repeated 49 formation energies to 0.02 eV on average (0.7% of their mean size), and 99 levels to under 0.01 eV (0.3% of the gap). In 59 cases from across this kind, a search with three times the starts found an HSE06 state that was over 0.1 eV lower (4% of a typical gap) at 10 of 195 charges, by up to 0.85 eV, though at none in a Mo or W dichalcogenide.", "definitions": "A defect counts as named while its guests stay near their sites and no other atom leaves its own by most of a bond. Other defects of the same atoms, such as swaps, weren't searched in full. Charge transition levels are thermodynamic, between the lowest shapes and spins found at each charge, and include the weakly screened energy of charging a sheet in vacuum. Of the band gaps, only the screened hybrid's and G₀W₀'s have that energy too, so a level just beyond another method's edge (a negative depth) can be inside a free sheet's gap. The screened hybrid's depths can be a few tenths of an eV too large, as its gap is mostly wider than G₀W₀'s and lacks spin–orbit coupling. A substrate or a dielectric would narrow the gap, and make donors and acceptors shallower. A carrier spreads over the cell if its mean weight on the outer half of the atoms is over 60% of that on all. A charge that is only such a carrier isn't counted, and a method that doesn't hold a charge has no value for its levels. A defect that is positive at mid-gap acts as a donor, and one that is negative as an acceptor, while a neutral one may still be a deep trap. There two charges are given where a level lies within 0.1 eV, and a neutral defect's spread carrier counts as given up. The screening length is 2π times the in-plane polarisability. One-electron levels are Kohn–Sham eigenvalues above that method's valence band, aligned by the far atoms with no charge correction. They're among the ten bands on either side of the last filled one, less those that spread over the cell. Without spin or spin–orbit coupling each holds two electrons. HSE06's solid reservoirs have r²SCAN+rVV10's cells, which are scaled to its own minimum unless they hold layers, chains or molecules. In a limit that is rich in one of the host's elements, the monolayer sets the other's, and no further compound is considered. A method in which the monolayer is unstable against its elements has no such limits. Heights count from the bent sheet, and nearest atoms are in Å from the defect's middle, with z along the normal. Moments are Hirshfeld's. A small v is a vacancy.", "notes": ["In HSE06 and r²SCAN+rVV10 neutral NH₃_S is metastable, since the same atoms are lower as another defect, which is described at the end. No barrier between them was calculated, and no other neutral value is of that form.", "NH₃_S(+1) is counted, in r²SCAN+rVV10 and the runs that start from it, with another shape. There: One N lies 0.46 Å outwards and 0.57 Å sideways from a site of S, with 3 H at 1.02 Å and 1 Hf at 2.46 Å. From it, that site's other neighbours are 2 Hf at 3.50 and 3.59 Å. One H lies 0.74 Å outwards and 1.08 Å sideways from a site of S, with 1 N at 1.02 Å. One H lies 0.57 Å outwards and 0.55 Å sideways from a site of S, with 1 N at 1.02 Å. One H lies 1.20 Å outwards and 1.19 Å sideways from a site of S, with 1 N at 1.02 Å. The sheet bends by 0.2 Å across the cell.", "At the charge -1, r²SCAN+rVV10 didn't hold a further electron at the defect.", "At the charge -2, r²SCAN+rVV10 didn't hold a further electron at the defect."], "host_values": {"lattice_constants_Å": {"HSE06": [3.649], "r²SCAN+rVV10": [3.633], "rev-vdW-DF2": [3.629]}, "bonds_in_HSE06_Å": {"Hf–S": [2.55]}, "band_gap_eV": {"HSE06": 2.18, "screened hybrid": 3.05, "r²SCAN+rVV10": 1.63, "rev-vdW-DF2": 1.22, "r²SCAN+rVV10 with spin–orbit coupling": 1.56, "G₀W₀ from r²SCAN, on HSE06's structure": 3.04}, "valence_band_from_the_vacuum_eV": {"HSE06": -7.06, "screened hybrid": -7.5, "r²SCAN+rVV10": -6.71, "rev-vdW-DF2": -6.52, "r²SCAN+rVV10 with spin–orbit coupling": -6.64}, "static_screening_length_in_r²SCAN+rVV10_Å": 101.8, "carriers_trapped_by_the_perfect_sheet": {"about": "In the same cells and methods, the sheet with no defect was searched for a pair of holes or of electrons that traps itself, from joined atoms and broken bonds, and in HSE06 for a single carrier, from a few distortions. A positive depth means that they are lower trapped than in the band, and a negative one that the state is metastable. No barrier to trapping was calculated, and none of this was checked against a measurement.", "states": [{"carriers": "two holes", "structure_in_HSE06": "Of the host's atoms, these have drawn together: S–S from 3.65 to 2.09 Å. Of the host's atoms, these have drawn apart: Hf–S from 2.55 to 3.66 Å (×2). The sheet bends by 0.2 Å across the cell.", "transition": "(+2/0)", "above_the_valence_band_eV": {"HSE06": -0.27, "screened hybrid": 0.06, "r²SCAN+rVV10": -0.7}}]}, "formation_energy_eV_per_formula_unit": {"HSE06": -5.32, "r²SCAN+rVV10": -5.21, "rev-vdW-DF2": -4.72}}, "formation_energy_when_neutral_eV": {"caution": "Some of these results are doubtful; see the notes after them.", "from N₂ gas, H₂ gas and α-S": {"HSE06": 0.97, "r²SCAN+rVV10": 0.84, "rev-vdW-DF2": 0.81}, "on the two limits": "They are lower bounds, since a guest's own compounds with the host's elements may form first, which can raise them by several eV.", "Hf-rich, with N from N₂ gas and H from H₂ gas": {"HSE06": -1.69, "r²SCAN+rVV10": -1.77, "rev-vdW-DF2": -1.55}, "S-rich, with N from N₂ gas and H from H₂ gas": {"HSE06": 0.97, "r²SCAN+rVV10": 0.84, "rev-vdW-DF2": 0.81}, "notes_on_the_results": {"caution": ["At the charge 0 the same atoms were 0.8 eV lower as another defect, in HSE06, which isn't counted."]}}, "charge_with_the_Fermi_level_at_mid_gap": {"HSE06": "+2", "screened hybrid": "+2", "r²SCAN+rVV10": "+2 or 0", "rev-vdW-DF2": "+2 or 0"}, "charges_stable_within_the_gap": {"HSE06": [2, 0], "screened hybrid": [2, 0]}, "charge_transition_levels": [{"transition": "(+2/+1)", "caution": "Some of these results are doubtful; see the notes after them.", "from_the_vacuum_eV": {"HSE06": -5.5, "screened hybrid": -5.48, "r²SCAN+rVV10": -5.67, "rev-vdW-DF2": -5.88, "r²SCAN+rVV10 with spin–orbit coupling": -5.66}, "above_the_valence_band_eV": {"HSE06": 1.56, "screened hybrid": 2.02, "r²SCAN+rVV10": 1.04, "rev-vdW-DF2": 0.64, "r²SCAN+rVV10 with spin–orbit coupling": 0.98}, "below_the_conduction_band_eV": {"HSE06": 0.62, "screened hybrid": 1.04, "r²SCAN+rVV10": 0.59, "rev-vdW-DF2": 0.58, "r²SCAN+rVV10 with spin–orbit coupling": 0.58}, "notes_on_the_results": {"caution": ["A carrier spreads over the cell, so this is a shallow, band-like level whose depth is mostly set by the cell's size, above all in the screened hybrid. In r²SCAN+rVV10 it moves by +0.08 eV from Γ to the zone's boundary. At the charge +1, r²SCAN+rVV10 has another shape or spin than HSE06, and rev-vdW-DF2 starts from that. In HSE06 the charge +1 is never the lowest (negative U)."]}}, {"transition": "(+1/0)", "caution": "Some of these results are doubtful; see the notes after them.", "from_the_vacuum_eV": {"HSE06": -6.04, "screened hybrid": -6.21, "r²SCAN+rVV10": -6.02, "rev-vdW-DF2": -5.94, "r²SCAN+rVV10 with spin–orbit coupling": -6.01}, "above_the_valence_band_eV": {"HSE06": 1.02, "screened hybrid": 1.28, "r²SCAN+rVV10": 0.69, "rev-vdW-DF2": 0.58, "r²SCAN+rVV10 with spin–orbit coupling": 0.63}, "below_the_conduction_band_eV": {"HSE06": 1.17, "screened hybrid": 1.77, "r²SCAN+rVV10": 0.93, "rev-vdW-DF2": 0.64, "r²SCAN+rVV10 with spin–orbit coupling": 0.93}, "notes_on_the_results": {"caution": ["A carrier spreads over the cell at one of the two charges, so this value depends on the cell's size. In r²SCAN+rVV10 it moves by -0.11 eV from Γ to the zone's boundary. In HSE06 at the charge 0 the group has parted, so this level includes breaking its bond. At the charge +1, r²SCAN+rVV10 has another shape or spin than HSE06, and rev-vdW-DF2 starts from that. At the charge 0 the same atoms were 0.8 eV lower as another defect, in HSE06, which isn't counted. In HSE06 the charge +1 is never the lowest (negative U)."]}}, {"transition": "(+2/0)", "caution": "Some of these results are doubtful; see the notes after them.", "from_the_vacuum_eV": {"HSE06": -5.77, "screened hybrid": -5.84, "r²SCAN+rVV10": -5.84, "rev-vdW-DF2": -5.91, "r²SCAN+rVV10 with spin–orbit coupling": -5.84}, "above_the_valence_band_eV": {"HSE06": 1.29, "screened hybrid": 1.65, "r²SCAN+rVV10": 0.87, "rev-vdW-DF2": 0.61, "r²SCAN+rVV10 with spin–orbit coupling": 0.8}, "below_the_conduction_band_eV": {"HSE06": 0.9, "screened hybrid": 1.4, "r²SCAN+rVV10": 0.76, "rev-vdW-DF2": 0.61, "r²SCAN+rVV10 with spin–orbit coupling": 0.76}, "notes_on_the_results": {"caution": ["In HSE06 at the charge 0 the group has parted, so this level includes breaking its bond. At the charge 0 the same atoms were 0.8 eV lower as another defect, in HSE06, which isn't counted."]}}], "agreement_of_the_methods": "HSE06, r²SCAN+rVV10 and rev-vdW-DF2 agree on the sign of the formation energy from the elements, and span 0.16 eV, or 16% of the largest. HSE06, screened hybrid, r²SCAN+rVV10 and rev-vdW-DF2 agree on its charge at mid-gap, though a level lies close to there. From the vacuum, the 4 functionals' (+2/+1) levels span 0.40 eV, or 18% of HSE06's gap. From the vacuum, the 4 functionals' (+1/0) levels span 0.27 eV, or 12% of HSE06's gap. From the vacuum, the 4 functionals' (+2/0) levels span 0.14 eV, or 6% of HSE06's gap.", "states": [{"charge": 2, "method": "HSE06", "net_spin_μB": 0, "structure": "One N lies 0.63 Å outwards and 0.74 Å sideways from a site of S, with 3 H at 1.02 Å and 1 Hf at 2.43 Å. From it, that site's other neighbours are 2 Hf at 3.77 Å. One H lies 0.81 Å outwards and 0.80 Å sideways from a site of S, with 1 N at 1.02 Å. One H lies 0.82 Å outwards and 0.87 Å sideways from a site of S, with 1 N at 1.02 Å. One H lies 1.37 Å beyond the sheet's outer plane of atoms, leaning from its nearest atom, with 1 N at 1.02 Å. The sheet bends by 0.2 Å across the cell.", "Bader_charges_e": ["N -1.20", "H +0.41", "H +0.41", "H +0.44"], "one_electron_levels_in_the_gap_eV": {"HSE06": [], "r²SCAN+rVV10 with spin–orbit coupling": []}, "charge_correction_eV": 2.02, "nearest_atoms": ["N 0.00 -0.12 1.99", "H 0.80 0.48 2.15", "H -0.84 0.43 2.16", "H 0.03 -0.79 2.76", "Hf 0.01 -1.64 0.09", "S -3.55 0.72 1.27", "S 1.90 -2.57 1.48", "S -1.88 -2.57 1.48", "S 3.57 0.72 1.27", "Hf -2.09 1.83 -0.46", "Hf 2.12 1.83 -0.45", "S 1.73 -0.47 -1.36", "S -1.70 -0.47 -1.37", "S 1.83 3.66 1.20", "S -1.80 3.66 1.20", "S 0.01 2.64 -1.58"]}, {"charge": 1, "method": "HSE06", "net_spin_μB": 1, "structure": "One N lies 0.59 Å outwards and 0.72 Å sideways from a site of S, with 3 H at 1.02 Å and 1 Hf at 2.43 Å. From it, that site's other neighbours are 2 Hf at 3.73 Å. One H lies 0.77 Å outwards and 0.79 Å sideways from a site of S, with 1 N at 1.02 Å. One H lies 0.77 Å outwards and 0.87 Å sideways from a site of S, with 1 N at 1.02 Å. One H lies 1.33 Å outwards and 1.39 Å sideways from a site of S, with 1 N at 1.02 Å. The sheet bends by 0.2 Å across the cell.", "Bader_charges_e": ["N -1.20", "H +0.41", "H +0.41", "H +0.43"], "electrons_spread_over_the_cell": 1, "one_electron_levels_in_the_gap_eV": {"HSE06": [], "r²SCAN+rVV10 with spin–orbit coupling": []}, "charge_correction_eV": 0.57, "nearest_atoms": ["N 0.00 -0.12 1.94", "H 0.80 0.49 2.10", "H -0.84 0.43 2.10", "H 0.03 -0.79 2.70", "Hf 0.02 -1.66 0.05", "S -3.55 0.69 1.27", "S 1.89 -2.58 1.46", "S -1.86 -2.59 1.46", "S 3.59 0.69 1.27", "Hf -2.09 1.81 -0.45", "Hf 2.13 1.81 -0.45", "S 1.84 3.64 1.21", "S -1.80 3.64 1.21", "S 1.75 -0.48 -1.38", "S -1.71 -0.48 -1.38", "S 0.02 2.62 -1.56"]}, {"charge": 0, "method": "HSE06", "net_spin_μB": 0, "structure": "One N lies 0.35 Å outwards and 0.90 Å sideways from a site of S, with 2 H at 1.02 Å and 2 Hf at 2.26 Å. From it, that site's other neighbours are 1 Hf at 3.93 Å. One H lies 0.85 Å outwards from a site of S, with 1 N at 1.02 Å. One H lies 1.26 Å inwards and 0.34 Å sideways from a site of S, with 3 Hf at 2.02 and 2.10 (×2) Å. One H lies 1.05 Å beyond the sheet's outer plane of atoms, leaning from its nearest atom, with 1 N at 1.01 Å. Of the host's atoms, these have drawn together: Hf–Hf from 3.65 to 3.28 Å. The sheet bends by 0.2 Å across the cell.", "Bader_charges_e": ["N -1.36", "H +0.38", "H -0.58", "H +0.40"], "one_electron_levels_in_the_gap_eV": {"HSE06": [], "r²SCAN+rVV10 with spin–orbit coupling": []}, "nearest_atoms": ["N 0.31 -0.18 1.79", "H -0.47 0.27 2.25", "H -0.77 0.44 0.13", "H 0.93 -0.53 2.51", "Hf -2.41 1.39 -0.58", "Hf -0.46 -1.63 0.24", "Hf 1.18 1.21 0.24", "S -0.34 2.42 -1.56", "S -2.26 -0.92 -1.56", "S 3.25 0.24 1.50", "S 1.41 -2.94 1.50", "S 1.34 -0.77 -1.33", "S -3.99 0.39 1.18", "S -2.33 3.26 1.18", "S 1.24 3.42 1.49", "S -2.34 -2.78 1.49", "Hf 3.20 -1.85 0.05"], "next_states_found": [{"higher_by_eV": {"HSE06": 0.91}, "net_spin_μB": 0, "structure": "One N lies 0.55 Å outwards and 0.70 Å sideways from a site of S, with 3 H at 1.02 Å and 1 Hf at 2.44 Å. From it, that site's other neighbours are 2 Hf at 3.67 and 3.69 Å. One H lies 0.74 Å outwards and 0.89 Å sideways from a site of S, with 1 N at 1.02 Å. One H lies 0.72 Å outwards and 0.78 Å sideways from a site of S, with 1 N at 1.02 Å. One H lies 1.29 Å outwards and 1.37 Å sideways from a site of S, with 1 N at 1.02 Å. The sheet bends by 0.2 Å across the cell."}]}], "lowest_neutral_shapes_of_the_search": [{"method": "r²SCAN+rVV10, roughly, in the small cell", "above_the_lowest_eV": 0.0, "net_spin_μB": 0, "structure": "One N lies 0.33 Å outwards and 0.87 Å sideways from a site of S, with 2 H at 1.02 Å and 2 Hf at 2.26 Å. From it, that site's other neighbours are 1 Hf at 3.86 Å. One H lies 0.80 Å outwards and 0.05 Å sideways from a site of S, with 1 N at 1.02 Å. One H lies 1.33 Å inwards and 0.30 Å sideways from a site of S, with 3 Hf at 2.02 and 2.07 (×2) Å. One H lies 1.07 Å beyond the sheet's outer plane of atoms, leaning from its nearest atom, with 1 N at 1.02 Å. Of the host's atoms, these have drawn together: Hf–Hf from 3.63 to 3.26 Å."}, {"method": "r²SCAN+rVV10, roughly, in the small cell", "above_the_lowest_eV": 0.66, "net_spin_μB": 0, "structure": "One N lies 0.19 Å inwards and 0.68 Å sideways from a site of S, with 2 H at 1.02 and 1.06 Å and 2 Hf at 2.21 Å. From it, that site's other neighbours are 1 Hf at 3.19 Å. One H lies 0.16 Å outwards and 0.31 Å sideways from a site of S, with 1 N at 1.06 Å. One H lies 0.37 Å beyond the sheet's outer plane of atoms, leaning from its nearest atom, with 1 Hf at 1.84 Å. One H lies 0.66 Å outwards and 1.26 Å sideways from a site of S, with 1 N at 1.02 Å."}, {"method": "r²SCAN+rVV10, roughly, in the small cell", "above_the_lowest_eV": 1.08, "net_spin_μB": 0, "structure": "One N lies 0.44 Å outwards and 0.58 Å sideways from a site of S, with 3 H at 1.02 Å and 1 Hf at 2.47 Å. From it, that site's other neighbours are 2 Hf at 3.49 and 3.54 Å. One H lies 0.46 Å outwards and 0.47 Å sideways from a site of S, with 1 N at 1.02 Å. One H lies 1.14 Å outwards and 1.16 Å sideways from a site of S, with 1 N at 1.02 Å. One H lies 0.80 Å outwards and 1.15 Å sideways from a site of S, with 1 N at 1.02 Å."}, {"method": "r²SCAN+rVV10, roughly, in the small cell", "above_the_lowest_eV": 1.09, "net_spin_μB": 0, "structure": "One N lies 0.57 Å outwards and 0.75 Å sideways from a site of S, with 3 H at 1.02 Å and 1 Hf at 2.39 Å. From it, that site's other neighbours are 2 Hf at 3.69 Å. One H lies 0.72 Å outwards and 0.86 Å sideways from a site of S, with 1 N at 1.02 Å. One H lies 1.35 Å beyond the sheet's outer plane of atoms, leaning from its nearest atom, with 1 N at 1.02 Å. One H lies 0.72 Å outwards and 0.82 Å sideways from a site of S, with 1 N at 1.02 Å."}], "the_same_neutral_atoms_as_another_defect": {"lower_by_eV": {"HSE06": 0.81, "r²SCAN+rVV10": 0.9}, "method": "HSE06", "net_spin_μB": 0, "structure": "One N lies 0.59 Å inwards from a site of S, with 1 H at 1.02 Å and 3 Hf at 2.19 Å. One H lies 2.59 Å outwards and 0.95 Å sideways from a site of S, with 1 H at 0.75 Å. One H lies 2.78 Å beyond the sheet's outer plane of atoms, in line with a site of S along the normal, with 1 H at 0.75 Å. One H lies 0.43 Å outwards from a site of S, with 1 N at 1.02 Å. No covalent bond's length joins the H₂ to the sheet."}, "run_times": ["r²SCAN+rVV10 single point in our DFT code (36 atoms): 14 s on 4 vCPUs (AMD EPYC).", "r²SCAN+rVV10 rough relaxations of the search, up to eight in turn, in our DFT code, 12 runs (39 atoms): 162 to 1,708 s each on 4 vCPUs (AMD EPYC 9755, AMD EPYC 9845).", "relaxations with a learned potential, and not DFT (39 atoms): 3 s on one shared H100.", "r²SCAN+rVV10 single point in our DFT code, 5 runs (108 to 111 atoms): 45 to 257 s each on 16 vCPUs (AMD EPYC, AMD EPYC 9755).", "r²SCAN+rVV10 relaxation in our DFT code, 9 runs (111 atoms): 246 to 1,172 s each on 16 vCPUs (AMD EPYC 9755).", "HSE06 single point in our DFT code (108 atoms): 14 s on one H200.", "HSE06 relaxation in our DFT code, 7 runs (111 atoms): 16 to 39 s each on one H100.", "r²SCAN+rVV10 search for a lower electronic state in our DFT code, 4 runs (111 atoms): 555 to 972 s each on 16 vCPUs (AMD EPYC 9755).", "HSE06 search for a lower electronic state in our DFT code, 4 runs (111 atoms): 55 to 77 s each on one H100.", "screened hybrid single point in our DFT code (108 atoms): 819 s on 16 vCPUs (AMD EPYC).", "screened hybrid single point with a search for a lower electronic state in our DFT code, 3 runs (111 atoms): 68 to 204 s each on one H100.", "rev-vdW-DF2 single point in our DFT code (108 atoms): 36 s on 16 vCPUs (AMD EPYC).", "rev-vdW-DF2 relaxation with a search for a lower electronic state in our DFT code, 3 runs (111 atoms): 296 to 960 s each on 16 vCPUs (AMD EPYC 9755).", "r²SCAN+rVV10 spin–orbit single point in our DFT code (108 atoms): 107 s on 32 vCPUs (AMD EPYC).", "r²SCAN+rVV10 spin–orbit single point with a search for a lower electronic state in our DFT code, 3 runs (111 atoms): 26 to 54 s each on one H100."]}